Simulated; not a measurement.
{"formula": "SrZrO3", "space_group": "Imma", "property": "large polarons", "method": {"name": "r²SCAN, by Fröhlich's model and Feynman's solution of it, from the band masses, the Born charges and the vibrations at Γ", "program": "dft", "known_error": "In our tests on six simple semiconductors and halides, the electrons' coupling lay within 20% of the value that follows from measurements in five (listed by Devreese, arXiv:cond-mat/0004497) and was half of it in CuCl (whose measured phonon we took from memory), and holes, edges of d or f bands and compounds of Pb, Bi or Po weren't tested."}, "notes": ["Masses are in electron masses, at the polar phonons' energy from each band edge, and α is the Fröhlich coupling. The model leaves out short-range forces, which can trap a carrier whatever its α.", "Here k is in the reciprocal vectors of the cell that is given.", "The remaining notes are on the crystal's structure and ground state.", "The gap in r²SCAN is typically 20 to 30% too narrow, by our tests."], "values": {"electron_frohlich_coupling": 2.55, "electron_polaron_binding_meV": 190, "electron_polaron_mass_m_e": 1.2, "hole_frohlich_coupling": null, "hole_polaron_binding_meV": null, "hole_polaron_mass_m_e": null, "mean_longitudinal_polar_phonon_meV": 72}, "structure": {"cell": {"a": 5.825, "b": 8.181, "c": 5.843}, "sites": [["Sr", "4e", 0, 0.25, 0.4895], ["Zr", "4a", 0, 0, 0], ["O", "4e", 0, 0.25, 0.9179], ["O", "8g", 0.25, 0.0451, 0.25]], "relaxed_in": "r²SCAN", "starting_structure": "a calculated one from the Materials Project"}, "ground_state": {"method": "r²SCAN", "program": "dft", "energy_above_hull_meV_per_atom": 0, "magnetic_order": "none"}, "notes_on_the_results": {"notes": ["ε∞ is 4.24 and ε₀ is 40.1, and 1/ε∞ − 1/ε₀, as a mean over directions, is 0.210. The longitudinal polar modes that screen most lie between 48 and 89 meV.", "Electrons, at Γ: the conductivity mass is 0.66, and α uses ⟨√m⟩² = 0.75. Summed over the polar modes, α is 2.55, and with a mean phonon of 72 meV the length √(ħ/2mω) is 8.4 Å. The polaron is bound by 190 meV, and its mass is 1.2. With the band's anisotropy, the coupling is taken to add to the polaron's mass as α = 3.00 would in a round band. By direction and band, the masses run from about 0.44 to 2.8 or more, so one mass stands for them only roughly.", "Holes, at the zone-boundary point k = (0, 1, 0): the conductivity mass is 2.2, and α uses ⟨√m⟩² = 2.6. Summed over the polar modes, α is 4.77, and with a mean phonon of 72 meV the length √(ħ/2mω) is 4.5 Å. The polaron is bound by 369 meV, and its mass is 14. With the band's anisotropy, the coupling is taken to add to the polaron's mass as α = 5.88 would in a round band. By direction and band, the masses run from about 1.5 to 13 or more, so one mass stands for them only roughly. The polaron's mass is unsure, since at so strong a coupling it rises steeply with any error in α, and the carrier may trap itself. None of these numbers for the holes counts as a value, since in r²SCAN another valley at a point near k = (0.41, 0.08, 0.54), or a flat stretch of the band, lies within 0.05 eV of their edge, and the model leaves that out."]}, "run_times": {"this_property": ["r²SCAN DFPT Γ-point phonons, permittivity and Born charges with their ground state (10 atoms, 4×4×4 k-mesh, further k-points of its own for the field's response): 20 s on 16 vCPUs (AMD EPYC).", "r²SCAN single point with band energies, 4 runs (10 atoms, 4×4×4 k-mesh): from 6 s (bands at 15 k-points) to 10 s (bands at 56 k-points) on 4 vCPUs (AMD EPYC), summing to 33 s.", "Together these used 7.5 vCPU-minutes."]}}